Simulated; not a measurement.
{"material": "amorphous SiO₂/largely crystalline HfO₂ with an oxide layer of 50% Po and 50% Th", "family": "dipole layers between amorphous silica and largely crystalline hafnia", "design": {"dopant": "Th", "codopant": "Po", "share": 50}, "added_cations_1e14_per_cm2": {"Po": 3.63, "Th": 3.63}, "method": "Learned potentials made this structure. NEP89 quenched the two films, and PET-MAD relaxed them, and then, with every mass set to 25 u, melted the middle of the stack at 5000 K, held it at 3200 K for 4.5 ps, cooled it to 1400 K in 9 ps and then to 100 K, and relaxed it. r²SCAN at 500 eV (PAW, Γ point, dipole correction) then relaxed it for up to 12 steps, towards 0.12 eV/Å. Atoms tagged 0 stayed where the potentials put them, and those tagged 2 moved as one body. The undoped stacks' and crystalline oxides' values were calculated beforehand in the DFT code, with the same PAW files. A threshold shift is the vacuum step of a blank, which is the same stack with a layer of HfO₂, less this stack's.", "check_against_measurements": "This method missed its check: for six elements, differences between mean shifts were 0.32 V off, where 0.25 was allowed and predicting no change gives 0.44. That supports a large change's direction, and not its size. The other quantities are unchecked. No measured shift was compared for Po. No measured shift was compared for Th.", "limits": "There is no silicon channel, gate metal or fixed charge, and the layer was put at the interface by hand. The potentials have no explicit long-range electrostatics. PET-MAD's energies favour large dipoles more than r²SCAN's do, so it probably exaggerates differences between layers. The slab's free faces can set its gap. The melt's height is fixed by an assumed volume for each oxide, which the added thickness mostly repeats.", "note": "This is one small glass. Its step scatters from glass to glass by 0.6 to 1.2 V, depending on the layer, so only the mean of many is a prediction. A state's shares are as the DFT code divides it among the atoms, and another division would give other shares.", "zero_of_the_shifts": "The blank only adds HfO₂ to HfO₂, which should shift nothing, yet its vacuum step lies 0.26 ± 0.05 V from that of the stack with no layer, for an unknown cause. So the zero of these shifts is unsure by about that much, and those from the blank were mostly more negative than the measured ones.", "threshold_shift_of_all_cells_V": {"mean": -0.834, "standard_error": 0.07, "cells": 127, "mean_from_the_stack_with_no_layer": -0.569}, "r2SCAN": {"vacuum_step_hafnia_less_silica_eV": -0.974, "slab_gap_eV": 0.681, "highest_filled_state_shares": {"O": 0.36, "Si": 0.01, "Hf": 0.01, "Po": 0.61, "Th": 0.02}, "lowest_empty_state_shares": {"O": 0.45, "Si": 0.0, "Hf": 0.09, "Po": 0.43, "Th": 0.03}, "threshold_shift_V": -0.449, "largest_force_left_eV_per_angstrom": 0.697, "dopants": {"Po": {"effective_coordination_number": 3.33, "oxygen_bond_angstrom": 2.086, "share_of_its_oxygens_on_Si": 0.31, "share_of_its_oxygens_on_Hf": 0.62}, "Th": {"effective_coordination_number": 5.75, "oxygen_bond_angstrom": 2.343, "share_of_its_oxygens_on_Si": 0.24, "share_of_its_oxygens_on_Hf": 0.71}}, "Si_O_Si_bridges": 40, "oxygens_on_one_Si": 16, "O_O_bonds": 1}, "structure_from_the_learned_potentials": {"cell_angstrom": [10.5, 10.5, 30.0], "elements": "O O Si O O O O O O Si Si O Si Si Si O O O Si O O O Si O O O Si Si O O Si O O O Si O Si O O Si O O O O O Si O Si O Si Si O O Si Si Si O O O O O Si O O O O Si Si O O O O Hf Hf O Hf O O Hf O Hf O O Hf Hf O Hf O Hf O O O O O O Hf O O O O O Hf O Hf O O Hf Hf O O Hf O O O O O O O O O Hf O O O O Hf O O Hf Hf Hf O O Hf O Hf Hf O O O O O Hf O O O Po Po O O Th Po O O Th O O Po O O O O Th O O Th O O", "tags": "100001000111110101000100000111101001000111011101100111001001000100101010111212121111222121222211111122111121212122212122121122121111222222221122111111111111111111111111", "positions_angstrom": [[5.483, 4.429, 10.278], [2.27, 1.735, 8.475], [4.449, 5.534, 6.277], [8.019, 7.15, 5.284], [8.524, 3.012, 6.509], [10.421, 5.033, 10.727], [5.318, 6.712, 5.536], [0.569, 9.319, 8.725], [6.514, 10.289, 7.775], [2.942, 0.804, 9.615], [3.634, 3.985, 15.359], [5.961, 8.496, 9.916], [0.827, 1.604, 11.827], [4.33, 6.71, 16.04], [6.81, 8.898, 8.592], [5.981, 2.488, 11.907], [5.598, 1.404, 5.912], [8.355, 9.042, 9.228], [6.651, 0.181, 6.177], [6.735, 7.722, 7.482], [9.37, 0.597, 7.928], [1.869, 0.732, 10.878], [8.494, 4.187, 7.622], [1.124, 5.967, 8.4], [9.398, 8.479, 6.975], [2.342, 7.92, 7.253], [1.857, 1.486, 6.887], [9.588, 3.683, 10.263], [4.35, 1.251, 10.235], [2.414, 4.756, 11.558], [1.482, 1.917, 16.444], [7.057, 4.287, 8.322], [8.985, 5.778, 18.886], [2.818, 5.676, 6.183], [5.484, 4.293, 8.667], [0.077, 0.416, 12.668], [4.62, 2.615, 6.41], [8.17, 0.663, 5.74], [8.886, 5.684, 7.205], [6.254, 8.893, 11.485], [7.621, 8.244, 12.085], [5.059, 8.489, 12.5], [1.88, 10.378, 6.655], [2.449, 2.981, 15.753], [10.291, 2.365, 10.854], [1.485, 5.577, 10.547], [4.791, 5.529, 7.872], [2.119, 4.172, 13.032], [10.26, 7.385, 12.707], [1.972, 9.331, 7.888], [1.638, 6.504, 6.933], [6.625, 4.94, 12.686], [0.048, 5.814, 16.836], [6.519, 3.907, 11.428], [9.27, 1.555, 6.605], [6.573, 7.714, 5.862], [1.666, 7.17, 10.716], [0.367, 1.914, 6.328], [4.869, 4.063, 5.677], [8.083, 3.843, 10.875], [4.868, 2.918, 8.011], [9.285, 6.987, 6.323], [3.149, 9.836, 8.88], [1.171, 5.148, 13.882], [9.59, 3.572, 8.65], [6.321, 9.27, 5.39], [5.21, 1.114, 11.615], [9.541, 9.507, 8.231], [2.103, 5.111, 9.09], [3.066, 2.214, 6.09], [3.29, 5.435, 16.035], [0.346, 6.641, 5.932], [7.003, 1.898, 19.412], [9.594, 4.154, 17.602], [8.281, 0.228, 18.853], [3.176, 0.678, 23.178], [7.703, 0.061, 15.73], [8.426, 9.77, 22.7], [4.772, 10.36, 20.503], [6.675, 7.365, 24.713], [6.932, 4.597, 14.917], [6.387, 1.589, 17.536], [2.059, 8.788, 13.204], [3.917, 9.44, 13.765], [10.176, 5.926, 23.19], [3.172, 4.552, 24.663], [8.43, 3.261, 24.286], [2.677, 3.209, 20.665], [4.928, 8.513, 24.284], [10.148, 5.463, 21.173], [1.428, 7.042, 22.897], [4.925, 1.796, 22.893], [4.927, 7.044, 22.895], [3.174, 9.802, 24.646], [10.08, 0.557, 21.024], [8.539, 9.625, 20.61], [5.712, 6.193, 15.416], [3.623, 8.472, 20.696], [5.114, 3.423, 15.695], [1.616, 9.779, 19.179], [10.175, 7.364, 24.712], [3.176, 5.925, 23.19], [1.49, 6.864, 19.627], [1.506, 4.973, 20.53], [3.51, 7.911, 15.213], [2.997, 0.534, 21.105], [6.675, 5.928, 23.187], [10.32, 7.256, 18.374], [10.18, 2.111, 24.706], [0.714, 3.81, 19.109], [8.426, 8.516, 24.284], [4.588, 10.492, 15.434], [8.431, 4.52, 22.707], [1.43, 1.796, 22.888], [1.422, 9.768, 22.699], [9.977, 8.994, 14.787], [6.678, 9.808, 24.656], [4.969, 4.825, 19.178], [4.932, 9.769, 22.7], [10.181, 4.554, 24.664], [1.624, 8.644, 20.737], [3.176, 2.108, 24.713], [6.768, 0.453, 21.012], [0.008, 2.509, 16.718], [4.922, 4.518, 22.707], [4.926, 3.261, 24.288], [6.739, 3.352, 20.839], [6.677, 4.555, 24.658], [4.675, 3.692, 20.711], [6.065, 1.514, 15.634], [8.279, 4.765, 20.55], [6.957, 8.564, 19.718], [8.425, 7.045, 22.895], [10.178, 0.677, 23.18], [6.676, 2.114, 24.709], [1.426, 8.512, 24.284], [6.676, 0.679, 23.181], [3.179, 7.362, 24.716], [10.176, 9.806, 24.655], [8.428, 1.796, 22.893], [4.948, 1.829, 19.837], [6.769, 6.001, 21.049], [1.429, 3.26, 24.286], [1.426, 4.516, 22.704], [10.01, 8.342, 20.254], [2.27, 1.364, 17.758], [8.427, 6.341, 12.279], [0.782, 8.801, 11.639], [1.505, 2.66, 12.829], [1.24, 8.094, 16.996], [1.328, 1.614, 19.849], [9.7, 0.415, 14.781], [4.42, 7.392, 17.52], [4.228, 0.668, 12.809], [2.978, 9.542, 17.235], [6.404, 0.01, 11.476], [8.008, 4.361, 16.491], [7.248, 9.424, 17.572], [3.371, 5.688, 21.102], [1.284, 0.525, 15.57], [8.576, 3.189, 19.158], [8.539, 5.947, 14.24], [5.052, 6.926, 19.758], [8.951, 8.402, 17.473], [4.677, 9.826, 18.621], [0.719, 7.012, 15.022], [3.572, 4.085, 13.738], [7.23, 2.61, 14.508]]}, "structure_after_r2SCAN": {"cell_angstrom": [10.5, 10.5, 30.0], "elements": "O O Si O O O O O O Si Si O Si Si Si O O O Si O O O Si O O O Si Si O O Si O O O Si O Si O O Si O O O O O Si O Si O Si Si O O Si Si Si O O O O O Si O O O O Si Si O O O O Hf Hf O Hf O O Hf O Hf O O Hf Hf O Hf O Hf O O O O O O Hf O O O O O Hf O Hf O O Hf Hf O O Hf O O O O O O O O O Hf O O O O Hf O O Hf Hf Hf O O Hf O Hf Hf O O O O O Hf O O O Po Po O O Th Po O O Th O O Po O O O O Th O O Th O O", "tags": "100001000111110101000100000111101001000111011101100111001001000100101010111212121111222121222211111122111121212122212122121122121111222222221122111111111111111111111111", "positions_angstrom": [[5.491, 4.41, 10.275], [2.27, 1.735, 8.475], [4.449, 5.534, 6.277], [8.019, 7.15, 5.284], [8.524, 3.012, 6.509], [10.391, 4.94, 10.746], [5.318, 6.712, 5.536], [0.569, 9.319, 8.725], [6.514, 10.289, 7.775], [2.972, 0.81, 9.611], [3.678, 3.874, 15.287], [5.932, 8.5, 9.892], [0.749, 1.398, 11.786], [4.459, 6.612, 16.005], [6.81, 8.898, 8.592], [5.971, 2.443, 11.906], [5.598, 1.404, 5.912], [8.351, 9.036, 9.216], [6.651, 0.181, 6.177], [6.735, 7.722, 7.482], [9.37, 0.597, 7.928], [1.921, 0.722, 10.835], [8.494, 4.187, 7.622], [1.124, 5.967, 8.4], [9.398, 8.479, 6.975], [2.342, 7.92, 7.253], [1.857, 1.486, 6.887], [9.575, 3.592, 10.276], [4.398, 1.222, 10.211], [2.332, 4.32, 11.45], [1.68, 1.675, 16.438], [7.057, 4.287, 8.322], [9.108, 5.544, 18.939], [2.818, 5.676, 6.183], [5.484, 4.293, 8.667], [0.071, 0.072, 12.399], [4.62, 2.615, 6.41], [8.17, 0.663, 5.74], [8.886, 5.684, 7.205], [6.105, 8.832, 11.511], [7.365, 8.039, 12.158], [4.819, 8.543, 12.446], [1.88, 10.378, 6.655], [2.592, 2.89, 15.904], [10.254, 2.248, 10.816], [1.497, 5.373, 10.598], [4.791, 5.529, 7.872], [2.024, 3.891, 12.986], [10.139, 7.504, 12.628], [1.972, 9.331, 7.888], [1.638, 6.504, 6.933], [6.653, 4.865, 12.697], [0.163, 5.597, 16.899], [6.515, 3.857, 11.438], [9.27, 1.555, 6.605], [6.573, 7.714, 5.862], [1.759, 6.896, 10.934], [0.367, 1.914, 6.328], [4.869, 4.063, 5.677], [8.063, 3.772, 10.852], [4.868, 2.918, 8.011], [9.285, 6.987, 6.323], [3.149, 9.836, 8.88], [1.101, 4.975, 13.714], [9.59, 3.572, 8.65], [6.321, 9.27, 5.39], [5.191, 1.074, 11.639], [9.541, 9.507, 8.231], [1.992, 4.985, 9.057], [3.066, 2.214, 6.09], [3.36, 5.385, 15.842], [0.346, 6.641, 5.932], [7.111, 1.713, 19.421], [9.749, 3.91, 17.62], [8.173, -0.032, 18.899], [3.274, 0.44, 23.235], [7.426, -0.28, 15.958], [8.524, 9.532, 22.756], [4.921, 10.105, 20.535], [6.773, 7.127, 24.77], [7.049, 4.446, 14.952], [6.467, 1.784, 17.582], [2.01, 8.695, 13.334], [3.822, 9.508, 13.866], [10.274, 5.688, 23.246], [3.27, 4.314, 24.72], [8.527, 3.023, 24.343], [2.775, 2.998, 20.769], [5.025, 8.275, 24.341], [10.254, 5.226, 21.237], [1.525, 6.804, 22.954], [5.023, 1.559, 22.95], [5.024, 6.806, 22.952], [3.272, 9.564, 24.703], [10.154, 0.34, 21.068], [8.631, 9.427, 20.643], [5.865, 6.085, 15.444], [3.73, 8.254, 20.675], [5.181, 3.391, 15.612], [1.676, 9.59, 19.234], [10.272, 7.126, 24.769], [3.274, 5.687, 23.247], [1.6, 6.661, 19.701], [1.609, 4.766, 20.582], [3.719, 7.889, 15.248], [3.103, 0.259, 21.16], [6.773, 5.69, 23.244], [10.438, 7.052, 18.412], [10.278, 1.874, 24.763], [0.838, 3.607, 19.176], [8.524, 8.278, 24.341], [4.657, 10.443, 15.495], [8.529, 4.282, 22.764], [1.528, 1.558, 22.944], [1.52, 9.53, 22.756], [9.838, 8.441, 15.06], [6.776, 9.57, 24.713], [5.026, 4.537, 19.222], [5.03, 9.531, 22.757], [10.279, 4.316, 24.721], [1.715, 8.462, 20.791], [3.274, 1.87, 24.77], [6.873, 0.244, 21.112], [0.21, 2.306, 16.733], [5.02, 4.28, 22.764], [5.024, 3.023, 24.345], [6.857, 3.132, 20.882], [6.775, 4.317, 24.715], [4.79, 3.424, 20.78], [6.088, 1.425, 15.748], [8.392, 4.542, 20.58], [6.87, 8.365, 19.926], [8.523, 6.807, 22.952], [10.276, 0.439, 23.237], [6.774, 1.876, 24.766], [1.524, 8.274, 24.341], [6.774, 0.441, 23.238], [3.277, 7.124, 24.772], [10.274, 9.568, 24.712], [8.526, 1.558, 22.95], [5.045, 1.585, 19.933], [6.848, 5.752, 21.099], [1.527, 3.023, 24.342], [1.524, 4.279, 22.761], [10.12, 8.131, 20.366], [2.369, 1.189, 17.858], [8.434, 6.296, 12.301], [0.885, 8.728, 11.67], [1.338, 2.404, 12.904], [1.324, 7.89, 17.039], [1.455, 1.411, 19.894], [9.405, -0.079, 15.152], [4.523, 7.154, 17.548], [4.168, 0.684, 12.814], [3.009, 9.391, 17.259], [6.353, -0.058, 11.516], [8.18, 4.213, 16.487], [7.138, 8.981, 17.717], [3.481, 5.478, 21.17], [1.868, 0.302, 15.561], [8.732, 2.961, 19.212], [8.635, 5.792, 14.201], [5.091, 6.637, 19.791], [8.971, 8.221, 17.757], [4.873, 9.701, 18.603], [0.704, 6.817, 15.024], [3.488, 3.822, 13.676], [7.277, 2.446, 14.583]]}, "run_times": ["melt and quench of 2 cells with the learned potential PET-MAD, 64 runs (168 atoms): 4,283 to 6,099 s each on 4 vCPUs (AMD EPYC).", "r²SCAN relaxation, 128 runs (168 atoms): 510 to 3,477 s each on 16 vCPUs (AMD EPYC, Intel Xeon).", "HSE06 single point, 4 runs (168 atoms): 760 to 1,526 s each on 16 vCPUs (AMD EPYC, Intel Xeon)."]}